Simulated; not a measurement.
{"material": "amorphous Zr₅₇Hf₄₃ oxynitride with 35% N", "family": "amorphous high-κ oxides", "design": {"base": "Zr", "second": "Hf", "second_percent": 43, "third": null, "third_percent": 0, "fourth": null, "fourth_percent": 0, "nitrogen": 35}, "nominal_atomic_percent": {"Hf": 15.91, "N": 22.05, "O": 40.94, "Zr": 21.09}, "method": "One cell of this glass, which learned potentials quenched from the melt and DFT then relaxed. One cell's values scatter about the glass's. Springs kept the hot anions from pairing. So fast a quench leaves more disorder than a real glass has, and the composition may really crystallise or unmix. VASP then calculated the cells in r²SCAN+rVV10 at one k-point, without spin. A cell counts as relaxed if no force is over 0.15 eV/Å. A learned potential proposes how the ions follow a strain or a field, and directions in which it slides are pinned. That can leave one cell's modulus a fifth too high. The moduli are Voigt's averages, an upper bound. Neighbours are counted within 1.32 times the cation's usual distance to its three nearest anions, and their means are over the cations. The mean bond length averages each kind of bond's median. The formation energy is from the elements' crystals and molecules, whose runs had their own cutoff and k-meshes, with no correction. The electrons' responses are plain r²SCAN's. The spectrum is of independent electrons on a finer mesh, with the empty bands raised by HSE06's shift. Tauc's line is fitted where α is 30,000 to 200,000 per cm, and no gap is given where it ends well below the cells' lowest transitions. The index is at 633 nm, from ε∞ in a finite field, with that spectrum's dispersion.", "check_against_measurements": {"summary": "Against measurements on dense films and bulk glasses of oxides and oxynitrides, this method's mean error, and its root-mean-square error in a change, were: density 1% low and 5% (45 cases); Young's modulus 18% low and 21% (29 cases); index 1% high and 3% (34 cases); dielectric constant κ 3% low and 37% (76 cases); Tauc gap 13% low and 23% (31 cases, and 1 with no value). Over amorphous materials of all sorts, they were 1% high and 2% for 50 bond lengths, and 1% high and 13% for 53 coordination numbers. No formation energy or thermal conductivity was compared.", "properties": {"density": {"bar": "met", "least_change_taken_as_resolved": "12%"}, "Young's modulus": {"bar": "missed, with an error in a change of 21% (23% among films), against a bar of 11% and 64% for predicting no change", "least_change_taken_as_resolved": "26%"}, "refractive index": {"bar": "missed, with an error in a change of 4.1% among films, against a bar of 3.5% and 19% for predicting no change", "least_change_taken_as_resolved": "7%"}, "dielectric constant κ": {"bar": "missed, with an error in a change of 37% (45% among films), against a bar of 15% and 90% for predicting no change", "least_change_taken_as_resolved": "57%"}, "Tauc gap": {"bar": "missed, with an error in a change of 23%, against a bar of 9% and 39% for predicting no change", "least_change_taken_as_resolved": "26%"}, "mean bond length": {"bar": "missed, with an error in a change of 2.7% among films, against a bar of 2% and 22% for predicting no change", "least_change_taken_as_resolved": "4%"}, "mean coordination number": {"bar": "missed, with an error in a change of 13% (15% among films), against a bar of 10% and 69% for predicting no change", "least_change_taken_as_resolved": "17%"}}}, "known_limit": "In the comparison with measurements, five of nine films with much La or Zr had a calculated κ of 1.6 to 1.8 times the measured one, though two of LaLuO₃ had a third too little. So a rise in κ that comes from adding either may not be real.", "atoms_in_the_cell": {"Hf": 16, "N": 22, "O": 41, "Zr": 21}, "density_g_per_cm3": 7.33, "youngs_modulus_gpa": 151.305, "mean_coordination": 5.892, "mean_bond_length_angstrom": 2.138, "formation_energy_ev_per_atom": -2.925, "static_dielectric_constant": 23.796, "refractive_index": 2.414, "tauc_gap_ev": 3.634, "bulk_modulus_gpa": 126.929, "shear_modulus_gpa": 58.135, "electronic_dielectric_constant": 5.496, "hse06_gap_between_levels_at_gamma_ev": 3.821, "failures": [], "structure_from_the_learned_potential": {"cubic_cell_side_angstrom": 10.924, "positions_angstrom": {"Hf": [[9.782, 0.084, 10.753], [9.702, 7.096, 10.741], [6.967, 1.281, 10.648], [4.405, 3.112, 0.06], [7.415, 9.21, 0.871], [8.066, 6.954, 3.177], [3.65, 8.052, 9.686], [8.729, 3.702, 0.643], [8.626, 9.084, 5.983], [3.552, 1.052, 3.337], [1.037, 7.327, 7.754], [4.242, 10.604, 0.578], [1.287, 8.498, 0.942], [5.745, 0.593, 6.332], [10.363, 2.397, 8.601], [3.214, 9.615, 6.104]], "N": [[2.3, 8.926, 7.94], [8.987, 2.05, 10.222], [8.844, 10.752, 1.704], [2.51, 6.363, 8.957], [3.635, 3.819, 9.251], [2.532, 4.188, 0.902], [9.414, 1.369, 4.062], [7.245, 2.532, 1.586], [2.572, 9.792, 10.595], [4.427, 5.554, 6.292], [5.517, 2.601, 6.6], [7.876, 5.235, 1.945], [8.55, 5.329, 10.216], [3.776, 0.527, 5.318], [2.362, 3.419, 5.647], [1.387, 6.443, 5.961], [4.732, 8.129, 5.203], [6.3, 7.768, 2.021], [1.527, 1.434, 3.382], [7.358, 8.254, 4.624], [0.397, 6.541, 0.85], [7.692, 7.716, 7.331]], "O": [[2.319, 0.982, 7.679], [2.451, 8.442, 4.568], [4.422, 5.32, 3.595], [8.894, 7.948, 1.514], [7.336, 2.907, 4.341], [0.416, 0.574, 1.016], [6.634, 5.192, 7.886], [10.111, 6.815, 3.689], [6.256, 10.851, 1.395], [6.992, 5.612, 4.484], [4.732, 2.69, 3.484], [10.624, 4.142, 4.345], [0.792, 9.17, 2.693], [9.808, 9.595, 4.373], [4.888, 6.332, 10.377], [10.466, 8.345, 6.554], [7.478, 10.383, 6.897], [7.51, 7.801, 10.208], [4.9, 10.077, 7.43], [10.652, 0.373, 8.816], [6.597, 1.085, 8.577], [7.878, 10.313, 10.057], [4.91, 1.216, 10.43], [5.096, 7.625, 8.187], [6.342, 0.037, 4.34], [10.689, 9.061, 10.568], [5.304, 9.281, 10.319], [1.238, 10.308, 5.604], [6.344, 3.333, 10.132], [9.461, 5.077, 6.488], [3.093, 7.537, 0.829], [8.628, 2.781, 7.389], [0.418, 4.257, 8.25], [10.873, 2.324, 6.485], [2.019, 6.063, 3.154], [3.288, 1.571, 1.233], [5.27, 4.618, 1.253], [4.031, 10.145, 2.568], [0.902, 2.586, 10.164], [10.277, 6.933, 8.804], [10.555, 3.665, 1.582]], "Zr": [[3.556, 5.746, 1.702], [6.226, 6.845, 5.986], [1.641, 10.596, 8.893], [1.82, 4.518, 9.798], [1.331, 2.36, 1.353], [0.201, 5.419, 2.629], [6.772, 3.005, 8.108], [8.607, 5.937, 8.021], [6.711, 6.16, 0.326], [10.629, 0.074, 3.041], [4.306, 3.63, 5.345], [6.549, 9.179, 8.499], [6.404, 4.152, 3.001], [1.645, 1.386, 5.745], [7.631, 1.09, 3.024], [4.491, 5.51, 8.368], [5.661, 9.068, 3.643], [0.45, 8.296, 4.687], [3.24, 6.566, 4.884], [9.144, 2.991, 5.248], [0.689, 4.498, 6.157]]}}, "structure_relaxed_by_dft": {"cubic_cell_side_angstrom": 10.912, "positions_angstrom": {"Hf": [[9.722, 10.905, 10.726], [9.564, 6.973, 10.743], [6.949, 1.274, 10.679], [4.284, 3.086, 0.029], [7.236, 9.076, 0.841], [7.998, 7.009, 3.079], [3.628, 8.06, 9.703], [8.862, 3.614, 0.672], [8.641, 9.062, 6.008], [3.582, 1.074, 3.368], [0.969, 7.332, 7.751], [4.232, 10.606, 0.604], [1.229, 8.449, 0.912], [5.766, 0.614, 6.442], [10.313, 2.481, 8.656], [3.208, 9.634, 6.177]], "N": [[2.249, 8.9, 7.974], [8.93, 1.989, 10.217], [8.816, 10.767, 1.714], [2.443, 6.389, 8.965], [3.5, 3.841, 9.252], [2.525, 4.185, 0.968], [9.446, 1.363, 4.102], [7.294, 2.542, 1.565], [2.569, 9.784, 10.605], [4.507, 5.516, 6.241], [5.612, 2.656, 6.54], [7.831, 5.312, 1.67], [8.761, 5.068, 10.032], [3.827, 0.517, 5.335], [2.409, 3.378, 5.623], [1.454, 6.45, 5.961], [4.741, 8.142, 5.319], [6.228, 7.956, 2.225], [1.547, 1.426, 3.384], [7.38, 8.225, 4.671], [0.375, 6.461, 0.777], [7.711, 7.634, 7.341]], "O": [[2.367, 0.862, 7.619], [2.494, 8.484, 4.586], [4.437, 5.314, 3.546], [8.864, 8.02, 1.475], [7.438, 3.0, 4.251], [0.38, 0.588, 0.972], [6.56, 5.246, 8.3], [10.093, 6.802, 3.625], [6.254, 10.885, 1.35], [6.998, 5.629, 4.36], [4.813, 2.683, 3.433], [10.739, 4.096, 4.321], [0.789, 9.141, 2.666], [9.789, 9.549, 4.357], [4.756, 6.289, 10.4], [10.476, 8.31, 6.523], [7.451, 10.305, 6.973], [7.43, 7.533, 10.256], [4.883, 10.069, 7.52], [10.639, 0.455, 8.832], [6.6, 1.157, 8.538], [7.824, 10.227, 10.031], [4.895, 1.213, 10.385], [5.045, 7.591, 8.199], [6.431, 0.117, 4.452], [10.671, 9.017, 10.497], [5.316, 9.211, 10.385], [1.219, 10.291, 5.584], [6.287, 3.39, 10.169], [9.536, 5.141, 6.296], [3.052, 7.558, 0.816], [8.623, 3.105, 7.45], [0.376, 4.371, 8.231], [10.862, 2.345, 6.55], [2.059, 6.201, 3.113], [3.282, 1.556, 1.236], [5.249, 4.545, 1.184], [4.069, 10.192, 2.597], [0.803, 2.71, 10.179], [10.172, 6.967, 8.795], [10.596, 3.635, 1.681]], "Zr": [[3.626, 5.777, 1.648], [6.269, 6.853, 5.948], [1.608, 10.58, 8.925], [1.696, 4.625, 9.903], [1.334, 2.316, 1.431], [0.275, 5.432, 2.644], [6.746, 3.068, 8.13], [8.704, 5.79, 7.953], [6.666, 5.592, 10.696], [10.569, 0.033, 3.014], [4.354, 3.633, 5.283], [6.533, 9.072, 8.498], [6.442, 4.184, 2.896], [1.607, 1.373, 5.747], [7.643, 1.12, 3.045], [4.308, 5.525, 8.312], [5.662, 9.17, 3.782], [0.483, 8.28, 4.643], [3.279, 6.597, 4.86], [9.192, 3.053, 5.234], [0.762, 4.506, 6.153]]}}, "run_times": ["melt and quench on the learned potential PET-MAD-S 1.6 (with VASP's single points, to correct its pressure), 6 runs (100 atoms): 6,386 to 14,768 s each on 4 vCPUs (AMD EPYC).", "r²SCAN+rVV10 relaxation in VASP, 6 runs (100 atoms): 406 to 952 s each on 16 vCPUs (AMD EPYC, Intel Xeon).", "r²SCAN response to a field in VASP, 4 runs (100 atoms): 1,127 to 5,245 s each on 16 vCPUs (AMD EPYC, Intel Xeon).", "r²SCAN+rVV10 force constants in VASP, 4 runs (100 atoms): 812 to 1,045 s each on 16 vCPUs (AMD EPYC, Intel Xeon).", "r²SCAN+rVV10 elastic constants in VASP, 6 runs (100 atoms): 886 to 1,203 s each on 16 vCPUs (AMD EPYC, Intel Xeon).", "HSE06 levels in VASP, 4 runs (100 atoms): 248 to 384 s each on 16 vCPUs (AMD EPYC, Intel Xeon).", "r²SCAN optical spectrum in VASP, 4 runs (100 atoms): 690 to 1,916 s each on 16 vCPUs (AMD EPYC)."]}